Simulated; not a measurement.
{"formula": "ScPSe3S", "space_group": "P-1", "property": "point defect", "of": {"defect": "N on S's site"}, "method": {"name": "HSE06 supercell at one k-point, with the atoms held where r²SCAN+rVV10 left them after a search in PBEsol, and corrected for its size", "program": "VASP 6.6.1, with our DFT code for the band gap and the permittivities, and pydefect 0.10.1 for the correction"}, "notes": ["Charges from +1 to −1 were calculated, in a supercell of 48 atoms whose images lie 10.5 Å apart. There, at one mean-value k-point, away from Γ, VASP relaxed nine defect structures with PBEsol, and then, with r²SCAN+rVV10, the best at each charge that the defect held. A relaxation stops, often at its first step in the second functional, once it is predicted to gain under 4 meV more in the first or 8 meV in the second, and that gain is counted. One that runs out of steps may have up to 50 meV left. The size correction (after Kumagai and Oba) uses a static permittivity of 5.7 to 13.4 by axis.", "Only the nearest neighbours are listed, so longer bonds may be left out.", "The remaining notes are on the crystal's structure and ground state.", "The gap in r²SCAN+rVV10 is typically 20 to 30% too narrow, by our tests."], "structure": {"cell": {"a": 6.499, "b": 6.728, "c": 6.955, "alpha": 84.63, "beta": 89.45, "gamma": 78.54}, "sites": [["Sc", "2i", 0.2114, 0.1869, 0.0653], ["P", "2i", 0.3133, 0.7764, 0.8094], ["Se", "2i", 0.0642, 0.0531, 0.7401], ["Se", "2i", 0.119, 0.5439, 0.787], ["Se", "2i", 0.4127, 0.2636, 0.374], ["S", "2i", 0.4138, 0.7886, 0.0874]], "relaxed_in": "r²SCAN+rVV10", "starting_structure": "a calculated one from the Open Quantum Materials Database"}, "values": {"host_band_gap_eV": 2.0, "stable_charges": [1, -1], "transition_levels": [{"charges": "+1/-1", "above_valence_band_eV": 0.55, "below_conduction_band_eV": 1.45}]}, "ground_state": {"method": "r²SCAN+rVV10", "program": "our DFT code", "energy_above_hull_meV_per_atom": 5, "magnetic_order": "none"}, "notes_on_the_results": {"notes": ["VASP then ran HSE06 on three of the defect's structures and on the perfect cell, with the atoms held. Those are the states that were stable in r²SCAN or might become so, and the hybrid hasn't tested any other charge. The valence-band top is the perfect cell's highest level, moved by r²SCAN's step from its k-point to the true top, and the gap of 2.0 eV is HSE06's by our DFT code.", "As the Fermi level rises through the gap, the defect's charge goes from +1 to −1. (+1/−1) lies 0.55 eV above the valence-band top and 1.45 eV below the conduction-band bottom. It takes more than one electron at once (negative U), and there the charge 0 lies 0.32 eV higher.", "Counting from the valence-band top, the study from r²SCAN+rVV10's energies, in the same gap, has (+1/−1) at 0.44 eV.", "At a charge of −1, it has 1 P at 1.60 Å and 2 Sc at 2.11 Å, where S had 1 P at 2.06 Å and 2 Sc at 2.68 to 2.73 Å, and lies 0.8 Å off the site. At a charge of +1, it has 1 P at 1.71 Å, 1 S at 1.80 Å and 2 Sc at 2.38 Å, where S had 1 P at 2.06 Å and 2 Sc at 2.68 to 2.73 Å, and lies 1.2 Å off the site, and one Se atom has moved 1.2 Å towards the defect's site."], "on_the_method": {"known_error": "Only two deep acceptors' levels were checked, which were 0.06 and 0.13 eV deeper than measured."}}, "run_times": {"this_property": ["Our DFT code, r²SCAN single point (12 atoms, 36 k-points): 13 s on 4 vCPUs (AMD EPYC).", "Our DFT code, r²SCAN single point (12 atoms, 144 k-points): 13 s on 16 vCPUs (AMD EPYC).", "Our DFT code, r²SCAN single point with band energies (12 atoms, 36 k-points, bands at 101 k-points): 11 s on 16 vCPUs (AMD EPYC).", "Our DFT code, r²SCAN single point with band energies (12 atoms, 36 k-points, bands at 22 k-points): 18 s on 4 vCPUs (AMD EPYC).", "Our DFT code, HSE06 single point with band energies (12 atoms, 60 k-points, bands at 2 k-points): 2.8 min on 32 vCPUs (Intel Xeon).", "Our DFT code, r²SCAN single point with band energies (12 atoms, 72 k-points, bands at 4 k-points): 15 s on 4 vCPUs (AMD EPYC).", "Our DFT code, r²SCAN DFPT Γ-point phonons, permittivity and Born charges with their ground state (12 atoms, 60 k-points, further k-points of its own for the field's response): 69 s on 16 vCPUs (AMD EPYC).", "pydefect, finite-size charge corrections, 13 runs: 2 to 3 s each on 4 vCPUs (AMD EPYC), summing to 29 s.", "Its runs, timed or not, include those on the perfect crystal, and the semilocal search for the defect's structures."]}}